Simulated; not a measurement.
{"formula": "Cs3Ag2PuCl8", "space_group": "C2/m", "property": "magnetic ground state among collinear orders", "method": {"name": "r²SCAN+rVV10", "program": "dft", "known_error": "On compounds of Ce, Yb and the actinides in our tests, it told rightly whether a magnet has a net moment or is an antiferromagnet in 29 of 41, and gave moments to 30 of 43 that have no magnetic order."}, "notes": ["The moments are spins alone, and a site's is that within a sphere whose radius is about 0.4 of its atom's shortest bond.", "The values with spin–orbit coupling rest on a further run, with no atom moved and the spins started along c. All the others leave it out. A small change in an actinide's spin doesn't show that the coupling matters little.", "A partly filled 5f shell has several states in r²SCAN, and a calculation can end in one that is up to 0.1 eV per atom above the lowest, with another gap and another ranking of the magnetic orders. An order of the 5f electrons can distort a crystal far more here than it really does: in our tests it strained a cubic one by 3.5%.", "The moments on plutonium are the spins alone, without the orbital moment, which opposes the spin and is usually as large or larger. The real moments on plutonium, and their order, may be quite different, or they may vanish. With five 5f electrons plutonium's real moment is about 1 μB at most, and with six it is zero, so a larger spin here doesn't mean a larger real moment.", "r²SCAN puts the filled 5f levels of plutonium too high and the empty ones too low, so the real gap may be much wider than r²SCAN's, as it was by 1.5 to 2 eV in our tests of three dioxides.", "With spin–orbit coupling a gap in r²SCAN+rVV10 is usually too narrow, so it needn't be nearer the real one than the gap without."], "caution": "Some of these results are doubtful; see the notes after them.", "values": {"magnetic_order": "ferromagnetic", "kind_of_order_is_decided_in_this_method": false, "net_moment_μB_per_formula_unit": 5.0, "magnetisation_T": 0.12, "site_moments_μB": {"Pu": 4.68}, "with_spin_orbit": {"sizes_of_spin_moments_μB": {"Pu": 4.52}, "net_spin_moment_μB_per_formula_unit": 4.85}, "without_it_on_the_same_k_points": {"sizes_of_spin_moments_μB": {"Pu": 4.68}, "net_spin_moment_μB_per_formula_unit": 5.0}, "list_of_orders_from_another_structure_or_filling": [{"order": "spins opposed in 2/3 of the Pu–Pu pairs at 7.38 Å and none at 10.06 Å", "energy_meV_per_magnetic_atom": -356}, {"order": "spins opposed in 2/3 of the Pu–Pu pairs at 7.38 Å and all at 10.06 Å", "energy_meV_per_magnetic_atom": -321}, {"order": "parallel spins", "energy_meV_per_magnetic_atom": 0}, {"order": "spins opposed in none of the Pu–Pu pairs at 7.38 Å and all at 10.06 Å", "energy_meV_per_magnetic_atom": 0.1}]}, "structure": {"cell": {"a": 12.918, "b": 7.458, "c": 9.775, "beta": 92.53}, "sites": [["Cs", "2a", 0, 0, 0], ["Cs", "4i", 0.3387, 0, 0.6287], ["Ag", "4i", 0.3261, 0, 0.174], ["Pu", "2c", 0, 0, 0.5], ["Cl", "4i", 0.1648, 0, 0.3426], ["Cl", "4i", 0.2658, 0, 0.9395], ["Cl", "8j", 0.0813, 0.2559, 0.6695]], "relaxed_in": "r²SCAN+rVV10", "starting_structure": "a calculated one from the Alexandria database"}, "ground_state": {"method": "r²SCAN+rVV10", "program": "dft", "energy_above_hull_meV_per_atom": 79}, "notes_on_the_results": {"notes": ["By their coarse meshes of k-points, the list's energies can be several meV off.", "The crystal's relaxation began in space group P-3m1 with 14 atoms in the primitive cell, and didn't keep that symmetry.", "The magnetic order is undecided, since the lowest states are too close to rank with confidence. One of them has opposed spins and no net moment, and the values are for another.", "This is the lowest state found from eight collinear starts. The list's distances and energies, per Pu, are from rougher runs with fewer k-points, on the structure to which parallel spins first relaxed. With the two compared states relaxed and with the full k-points, the best other state lies 0.5 meV per Pu higher. In the list, the states at 0 and +0.1 are metals.", "Parallel spins gain 381 meV per Pu on leaving the crystal's symmetry, under which the electrons share a degenerate level's orbitals equally. That comes from filling some of those orbitals rather than others, together with the distortion, and mostly from the filling if the atoms hardly move.", "Spin–orbit coupling, which the search of orders leaves out, splits an f shell's levels by itself, so the real crystal may gain nothing by distorting.", "The list is from before parallel spins gained 381 meV per Pu, so its differences hold much of that gain, and aren't couplings of the spins."]}}